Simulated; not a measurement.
{"formula": "La2MgAl", "space_group": "Fm-3m", "property": "plasma frequency and Fermi velocity", "method": {"name": "r²SCAN", "program": "The DFT code and BoltzTraP2 26.3.1", "known_error": "In our tests on 28 metals, its plasma frequencies missed the measured ones by 13% in the median and were mostly too high, most of all in the magnets Fe and FeSn, at 1.7 and 2.6 times the measured."}, "notes": ["BoltzTraP2 interpolated the bands from 72 irreducible k-points. The sums over the Fermi surface are at 300 K, without spin–orbit coupling. The plasma frequency is Drude's, unscreened. All electrons are taken to have one mean free path λ, which isn't calculated. Correlations that make electrons heavier are left out."], "structure": {"cell": {"a": 7.763}, "sites": [["La", "8c", 0.25, 0.25, 0.25], ["Mg", "4a", 0, 0, 0], ["Al", "4b", 0.5, 0.5, 0.5]], "relaxed_in": "r²SCAN", "starting_structure": "a calculated one from the Materials Project"}, "values": {"plasma_frequency_eV": 2.3, "rms_fermi_velocity_1e5_m_per_s": 2.88, "resistivity_times_mean_free_path_1e-16_ohm_m2": 28.8}, "ground_state": {"method": "r²SCAN", "program": "dft", "energy_above_hull_meV_per_atom": 24, "magnetic_order": "none"}, "notes_on_the_results": {"notes": ["On their own k-mesh, these sums have 0.71 states per eV and atom at the Fermi level."]}, "run_times": {"this_property": ["r²SCAN single point with band energies, 3 runs (4 atoms, 7×7×7 k-mesh): from 6 s (bands at 35 k-points) to 13 s (bands at 320 k-points) on 4 vCPUs (AMD EPYC), summing to 26 s.", "BoltzTraP2, band interpolation and Boltzmann transport, 2 runs (4 atoms, 4 bands): 5 s (35 irreducible k-points) and 5 s (72 irreducible k-points) on 4 vCPUs (AMD EPYC).", "Together these used 2.4 vCPU-minutes."]}}